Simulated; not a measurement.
{"formula": "Sr4MnPdO8", "space_group": "Cmmm", "property": "phonon spectrum", "method": {"name": "harmonic phonons by finite displacements in r²SCAN+U", "program": "Our DFT code for the forces and phonopy 4.13 for the interpolation, with our own scripts for the force constants and sums", "known_error": "In our tests of r²SCAN, 11 of 136 crystals with a measured structure had an imaginary mode, and in 7 crystals whose lowest mode was at 20i to 73i cm⁻¹, VASP's lay within 9 cm⁻¹ of it."}, "notes": ["The force constants are from frozen waves at 6 distinct wavevectors, on a superlattice that is at least 10 Å across.", "The electrons are smeared by 0.15 eV, which weakens any anomaly that comes from the Fermi surface.", "The zone's boundary is listed only where a wave doubles the cell.", "r²SCAN can invent an imaginary mode in a magnetic metal: in our test it gave a stable ferromagnet (hcp Co) a large one, in two programs.", "The k-points can move a metal's low modes far: in our tests a denser mesh raised one by half in one metal, and made a large imaginary one real in another.", "The dispersion's lines are in the reciprocal axes of the conventional cell, and run from Γ up to the wave that doubles the primitive cell. A point with * is interpolated, which is least sure for the lowest branches, and can make a real mode imaginary.", "A negative frequency is an imaginary one.", "Wavevectors q are in the reciprocal axes of the conventional cell. After ≡ comes the shortest equivalent one.", "The remaining notes are on the crystal's structure and ground state.", "r²SCAN+U can choose the wrong magnetic order, or give one to a crystal that really has none."], "caution": "Some of these results are doubtful; see the notes after them.", "values": {"has_imaginary_modes": true, "most_imaginary_frequency_cm-1": -97, "most_imaginary_at": "Γ", "highest_frequency_cm-1": 771, "optical_frequencies_at_gamma_cm-1": [-97, -37, 57, 121, 121, 129, 138, 145, 150, 150, 152, 170, 171, 201, 205, 209, 214, 214, 251, 256, 256, 257, 282, 301, 312, 312, 333, 348, 363, 385, 392, 437, 490, 515, 546, 547, 559, 688, 769], "frequencies_at_zone_boundary_cm-1": {"q = (1, 0, 0) ≡ (0, 1, 0)": [-97, -38, 57, 70, 70, 102, 102, 129, 138, 139, 149, 152, 153, 153, 164, 170, 174, 179, 209, 218, 218, 237, 241, 256, 265, 282, 319, 319, 330, 332, 347, 363, 386, 392, 463, 477, 541, 546, 547, 582, 688, 769], "q = (1/2, 1/2, 1/2)": [-21, -20, 96, 105, 108, 109, 118, 129, 139, 144, 153, 156, 170, 171, 176, 184, 203, 203, 208, 240, 254, 260, 261, 266, 266, 280, 286, 295, 334, 335, 377, 384, 393, 400, 478, 479, 529, 537, 544, 550, 700, 760], "q = (0, 0, 1/2)": [87, 88, 88, 100, 111, 111, 119, 123, 133, 136, 154, 160, 163, 164, 165, 169, 176, 178, 198, 218, 219, 230, 255, 263, 292, 294, 312, 319, 330, 342, 362, 368, 372, 414, 441, 494, 514, 556, 629, 679, 701, 739], "q = (1/2, 1/2, 0)": [88, 93, 97, 105, 106, 116, 122, 122, 141, 142, 145, 146, 161, 162, 169, 169, 176, 178, 205, 209, 227, 228, 244, 262, 284, 290, 317, 330, 338, 342, 364, 372, 374, 396, 471, 478, 544, 550, 630, 679, 702, 739], "q = (1, 0, 1/2) ≡ (0, 1, 1/2)": [91, 91, 102, 109, 115, 121, 125, 127, 129, 130, 146, 158, 159, 162, 166, 169, 171, 179, 210, 210, 214, 234, 244, 257, 274, 291, 317, 330, 342, 343, 367, 374, 375, 400, 463, 498, 546, 558, 629, 679, 701, 739]}, "dispersion_cm-1": {"(ζ, 0, 0)": {"ζ = 0": [-97, -37, 0, 0, 0, 57, 121, 121, 129, 138, 145, 150, 151, 152, 170, 171, 201, 205, 209, 214, 215, 251, 256, 256, 257, 282, 301, 312, 313, 333, 348, 363, 385, 392, 437, 490, 515, 546, 547, 559, 688, 769], "ζ = 1/2*": [86, 93, 94, 104, 113, 118, 120, 127, 129, 134, 154, 157, 159, 163, 167, 168, 173, 178, 203, 214, 223, 229, 249, 261, 282, 290, 317, 332, 336, 337, 370, 370, 372, 398, 466, 482, 543, 552, 630, 679, 702, 739], "ζ = 1": [-97, -38, 57, 70, 70, 102, 102, 129, 138, 139, 149, 152, 153, 153, 164, 170, 174, 179, 209, 218, 218, 237, 241, 256, 265, 282, 319, 319, 330, 332, 347, 363, 386, 392, 463, 477, 541, 546, 547, 582, 688, 769]}, "(0, ζ, 0)": {"ζ = 0": [-97, -37, 0, 0, 0, 57, 121, 121, 129, 138, 145, 150, 151, 152, 170, 171, 201, 205, 209, 214, 215, 251, 256, 256, 257, 282, 301, 312, 313, 333, 348, 363, 385, 392, 437, 490, 515, 546, 547, 559, 688, 769], "ζ = 1/2*": [-97, 27, 29, 45, 45, 84, 114, 114, 132, 133, 149, 152, 152, 161, 162, 167, 186, 199, 209, 216, 216, 245, 245, 263, 270, 271, 316, 316, 316, 340, 340, 363, 389, 390, 448, 485, 528, 546, 547, 571, 688, 769], "ζ = 1": [-97, -38, 57, 70, 70, 102, 102, 129, 138, 139, 149, 152, 153, 153, 164, 170, 174, 179, 209, 218, 218, 237, 241, 256, 265, 282, 319, 319, 330, 332, 347, 363, 386, 392, 463, 477, 541, 546, 547, 582, 688, 769]}, "(0, 0, ζ)": {"ζ = 0": [-97, -37, 0, 0, 0, 57, 121, 121, 129, 138, 145, 150, 151, 152, 170, 171, 201, 205, 209, 214, 215, 251, 256, 256, 257, 282, 301, 312, 313, 333, 348, 363, 385, 392, 437, 490, 515, 546, 547, 559, 688, 769], "ζ = 1/4*": [22, 49, 62, 64, 78, 94, 116, 127, 128, 128, 145, 145, 158, 165, 168, 178, 181, 198, 211, 213, 227, 244, 253, 265, 277, 277, 305, 322, 341, 345, 349, 349, 377, 402, 439, 493, 514, 556, 580, 608, 691, 770], "ζ = 1/2": [87, 88, 88, 100, 111, 111, 119, 123, 133, 136, 154, 160, 163, 164, 165, 169, 176, 178, 198, 218, 219, 230, 255, 263, 292, 294, 312, 319, 330, 342, 362, 368, 372, 414, 441, 494, 514, 556, 629, 679, 701, 739]}}, "density_of_states": {"bin_width_cm-1": 40, "percent_of_modes": [1, 4, 10, 15, 13, 8, 10, 4, 9, 6, 1, 3, 2, 5, 2, 1, 1, 2, 1, 2], "percent_imaginary": 0.7}, "mean_frequency_cm-1": null, "zero_point_energy_meV_per_atom": null, "vibrational_entropy_J_per_K_mol_atoms": null, "isochoric_heat_capacity_J_per_K_mol_atoms": null}, "structure": {"cell": {"a": 5.466, "b": 12.489, "c": 5.468}, "sites": [["Sr", "4i", 0, 0.3557, 0], ["Sr", "4j", 0, 0.1428, 0.5], ["Mn", "2a", 0, 0, 0], ["Pd", "2c", 0.5, 0, 0.5], ["O", "4i", 0, 0.1554, 0], ["O", "4j", 0, 0.3379, 0.5], ["O", "8o", 0.2445, 0, 0.2439]], "relaxed_in": "r²SCAN+U (U = 1.7 eV on Mn)", "starting_structure": "a calculated one, made by putting other elements into a structure from the Materials Project or the Crystallography Open Database and relaxing it with the learned potential PET-OMat"}, "ground_state": {"method": "r²SCAN+U", "program": "our DFT code", "energy_above_hull_meV_per_atom": 22, "magnetic_order": "ferromagnetic", "kind_of_order_is_decided_in_this_method": false}, "notes_on_the_results": {"notes": ["The imaginary modes weren't calculated again with more k-points, although too few can make one where the bands are steep.", "There are imaginary modes at 3 of the 6 wavevectors that were calculated. The lowest calculated mode is 97i cm⁻¹ at Γ. It has 100% of its kinetic energy on O. O moves furthest. So the crystal, as calculated, would distort at 0 K, unless zero-point motion prevents it. Heat can make such a structure stable, which harmonic phonons can't show.", "The sums over the modes don't count as values, since they need every mode to be real. With every imaginary mode, which is 0.7% of all, taken as a real one of the same size, the sums over the zone give a mean frequency of 281 cm⁻¹, a zero-point energy of 52.3 meV per atom, and at 298 K an entropy of 25.0 and a heat capacity of 20.9 J/(K·mol of atoms). The lowest gap in the spectrum runs from 414 to 437 cm⁻¹.", "It's calculated as a metal, without LO–TO splitting, so if the real crystal has a gap, the top of each band of modes may be too low.", "The forces are those of its calculated ferromagnetic order at 0 K.", "The remaining notes are on the crystal's structure and ground state.", "The magnetic order is undecided, since the lowest states are too close to rank with confidence.", "The crystal comes out as a metal with its U, which suits insulators: a U favours moments, and an order of charges or orbitals that would open a gap can be missed."]}, "run_times": {"this_property": ["Our DFT code, r²SCAN+U single point, 65 runs (spin-polarised): from 30 s (14 atoms, 256 k-points) to 93 s (28 atoms, 128 k-points) on 16 vCPUs (AMD EPYC), summing to 71 min.", "phonopy, phonon spectrum and thermal properties from given force constants (14 atoms): 2 s on 4 vCPUs (Intel Xeon).", "phonopy, phonon density of states from given force constants (14 atoms): 2 s on 4 vCPUs (Intel Xeon).", "phonopy, phonon dispersion from given force constants (14 atoms): 1 s on 4 vCPUs (Intel Xeon).", "Together these used 19 vCPU-hours."]}}